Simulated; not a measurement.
{"formula": "YPt4Zn2Al", "space_group": "R-3m", "property": "relaxed structure and formation energy", "method": {"name": "r²SCAN", "program": "our DFT code", "known_error": "On alloys and other crystals with few anions or none in our tests, it missed measured formation enthalpies by 0.05 eV per atom and volumes by 1.5% on average. Its competing phases and elements may have used any of our builds. Put on one zero, their energies agreed within 0.13 meV per atom in nine of ten, but about one magnetic run in fifty ended in another state."}, "notes": ["A learned potential took the relaxation's first steps, and DFT finished it. No distortion of lower symmetry was looked for, except any that an order of spins or orbitals brings, so the crystal may be unstable against one.", "The values with spin–orbit coupling rest on a further run, with no atom moved. All the others leave it out. In our tests on six compounds, our DFT code and VASP differed by 0.01 eV per atom on average in the coupling's effect on the formation energy.", "The hull is built from a list of measured and predicted phases of these elements, in the same method. Most of those were relaxed by a learned potential and then loosely by DFT, which in a few left the potential's cell as it was.", "In our tests the cohesive energies of 22 transition metals missed by 0.4 eV per atom on average, and a compound carries its elements' errors in proportion.", "The states at the Fermi level are averaged over about 0.1 eV.", "A label such as Pt1 counts that element's sites, in the structure's order.", "The formation energy is relative to hcp Y (ferromagnetic in r²SCAN, unlike the real metal; the moments lower that metal by about 40 meV per Y atom), fcc Pt, hcp Zn and fcc Al.", "Our list of phases has no other structure of this formula, so none was compared."], "structure": {"cell": {"a": 4.326, "c": 24.384}, "sites": [["Y", "3a", 0, 0, 0], ["Pt", "6c", 0, 0, 0.1328], ["Pt", "6c", 0, 0, 0.4001], ["Zn", "6c", 0, 0, 0.2469], ["Al", "3b", 0, 0, 0.5]], "relaxed_in": "r²SCAN", "before_relaxation": {"source": "a calculated one from the Alexandria database", "space_group": "R-3m", "cell": {"a": 4.373, "c": 24.418}, "sites": [["Y", "3a", 0, 0, 0], ["Pt", "6c", 0, 0, 0.1325], ["Pt", "6c", 0, 0, 0.3991], ["Zn", "6c", 0, 0, 0.2481], ["Al", "3b", 0, 0, 0.5]]}}, "values": {"formation_energy_eV_per_atom": -0.901, "energy_above_hull_meV_per_atom": 73, "cohesive_energy_eV_per_atom": 5.07, "band_gap_eV": 0.0, "states_at_fermi_level_per_eV_per_atom": 0.39, "unenhanced_sommerfeld_coefficient_mJ_per_K2_per_mol_of_atoms": 0.93, "density_g_per_cm3": 12.94, "volume_Å3_per_atom": 16.47, "magnetic_order": "none", "formation_energy_with_spin_orbit_eV_per_atom": -0.868, "band_gap_with_spin_orbit_eV": 0.0, "states_at_fermi_level_with_spin_orbit_per_eV_per_atom": 0.38, "dimensions_of_bonding": 3, "is_polar": false, "nearest_neighbours_Å": {"Pt–Al": 2.44, "Pt–Zn": 2.54, "Y–Pt": 2.98}, "neighbours": {"Y": "8 Pt (6 at 2.98 and 2 at 3.24 Å) and 6 Zn at 3.27 Å", "Pt1": "3 Al at 2.63 Å, 4 Zn (3 at 2.74 and 1 at 2.78 Å), 6 Pt (3 at 2.97 and 3 at 2.99 Å) and 1 Y at 3.24 Å", "Pt2": "1 Al at 2.44 Å, 3 Zn at 2.54 Å, 3 Pt at 2.97 Å and 3 Y at 2.98 Å", "Zn": "7 Pt (3 at 2.54, 3 at 2.74 and 1 at 2.78 Å), 3 Al at 3.17 Å and 3 Y at 3.27 Å", "Al": "8 Pt (2 at 2.44 and 6 at 2.63 Å) [cube]"}, "lowest_mixture_of_other_formulas": [{"formula": "Pt6Zn5Al", "space_group": "Immm", "share_of_atoms": 0.395, "formation_energy_eV_per_atom": -0.721, "structure_is_from": "Alexandria"}, {"formula": "YPt3Al2", "space_group": "P6_3/mmc", "share_of_atoms": 0.276, "formation_energy_eV_per_atom": -1.257, "structure_is_from": "OQMD"}, {"formula": "Y2Pt4Zn3", "space_group": "Cmce", "share_of_atoms": 0.178, "formation_energy_eV_per_atom": -0.977, "structure_is_from": "OQMD"}, {"formula": "Y6Pt13Zn4", "space_group": "Im-3m", "share_of_atoms": 0.151, "formation_energy_eV_per_atom": -1.118, "structure_is_by_analogy": true}], "energy_above_that_mixture_meV_per_atom": 73}, "notes_on_the_results": {"notes": ["No lower state came from starting with parallel spins."]}, "run_times": {"relaxation_and_ground_state": ["The learned potential PET-MAD, first guess at the structure, which DFT may not use (8 atoms): 13 s on 4 vCPUs (AMD EPYC).", "Our DFT code, r²SCAN single point, 5 runs (8 atoms): from 7 s (256 k-points, light settings) to 15 s (722 k-points) on 4 vCPUs (AMD EPYC), summing to 52 s.", "Our DFT code, r²SCAN relaxation (8 atoms, 338 k-points, 5 steps): 10 s on 16 vCPUs (AMD EPYC).", "Our DFT code, r²SCAN single point with band energies (8 atoms, 392 k-points, bands at 180 k-points): 9 s on 16 vCPUs (AMD EPYC).", "Our DFT code, r²SCAN single point with density of states (8 atoms, 196 k-points, 1,568-point k-mesh for the density of states): 14 s on 4 vCPUs (AMD EPYC).", "Our DFT code, r²SCAN+SOC single point with density of states (8 atoms, 196 k-points, 1,568-point k-mesh for the density of states): 17 s on 16 vCPUs (AMD EPYC).", "Together these used 15 vCPU-minutes."]}}